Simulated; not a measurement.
{"formula": "SrAgZn2F8", "space_group": "I-4", "property": "magnetocrystalline anisotropy and orbital moments", "method": {"name": "r²SCAN with spin–orbit coupling", "program": "dft", "known_error": "Our tests hardly cover such a crystal, and so don't give its error."}, "notes": ["These values belong to the calculated collinear order, which may well not be the real one, and another order would have others.", "With 4d and 5d ions we have set three insulators against measurements, whose sizes are uncertain by a factor of two or three. For SrRu₂O₆ and NaOsO₃ r²SCAN gave the measured easy axis, but a smaller size, by up to about five times, or fifteen with canting left out. For (NH₄)₂ReF₆, with rubidium standing in for its ammonium, it gave about twice the size that a powder's susceptibility suggests, and the other sign.", "The finest k-mesh has 432 points, with a smearing of 0.05 eV.", "The anisotropy is for 0 K, and includes the dipolar energy.", "An element's sites are numbered as they come in the structure.", "The remaining notes are on the crystal's structure and ground state.", "r²SCAN can choose the wrong magnetic order, or give one to a crystal that really has none."], "caution": "Some of these results are doubtful; see the notes after them.", "structure": {"cell": {"a": 5.318, "c": 11.334}, "sites": [["Ag", "2a", 0, 0, 0], ["Sr", "2c", 0, 0.5, 0.25], ["Zn", "2b", 0, 0, 0.5], ["Zn", "2d", 0, 0.5, 0.75], ["F", "8g", 0.1917, 0.2663, 0.8404], ["F", "8g", 0.1932, 0.7367, 0.4229]], "relaxed_in": "r²SCAN", "starting_structure": "a calculated one from the Alexandria database"}, "values": {"spin_magnetisation_T": 0.07}, "ground_state": {"method": "r²SCAN", "program": "dft", "energy_above_hull_meV_per_atom": 92, "magnetic_order": "ferromagnetic", "kind_of_order_is_decided_in_this_method": false}, "notes_on_the_results": {"notes": ["These values may be far off, even in sign, since it is an insulator whose Ag has 5 of one spin's d orbitals, and 4 of the other's, over 80% full.", "The anisotropy is from self-consistent runs with spin–orbit coupling, since second variation fails for it. In r²SCAN, without the coupling, the spin moments within atomic spheres are Ag 0.60, F2 0.07 μB. Without spin–orbit coupling, and on a rough k-mesh, the gap is about 0.6 eV. With the coupling, the narrowest in the self-consistent runs is 0.50 eV.", "The spins come out lying in the plane at right angles to c. Along c they cost 1.38 meV per magnetic atom more, so K = −1.38 MJ/m³.", "No orbital moments are given, since they come from second variation, which fails for this crystal.", "The anisotropy field 2|K|/M would be 47.8 T, but no field, magnetic hardness or energy product is given as a value where μ₀M is under 0.2 T.", "The remaining notes are on the crystal's structure and ground state.", "The magnetic order is undecided, since the lowest states are too close to rank with confidence.", "The gap depends on the order: in r²SCAN and on the same k-points, another state, with opposed spins and no net moment, has a gap that is 0.08 eV wider.", "Without a U, the gap in r²SCAN of a compound with moments on an open d shell can be several times too narrow."]}, "run_times": {"this_property": ["r²SCAN single point with force-theorem magnetic anisotropy, stopped by an error (12 atoms, 5×5×5 k-mesh, spin-polarised): 31 s on 16 vCPUs (AMD EPYC).", "r²SCAN single point (12 atoms, 5×5×5 k-mesh, spin-polarised): 33 s on 4 vCPUs (AMD EPYC).", "pymatgen, Ewald sums of magnetic dipoles: 1 s on 4 vCPUs (AMD EPYC).", "r²SCAN+SOC single point, 6 runs (12 atoms): from 54 s (5×5×5 k-mesh) to 4.9 min (432 k-points) on 16 vCPUs (AMD EPYC), summing to 16 min.", "Together these used 4.5 vCPU-hours."]}}